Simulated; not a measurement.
{"formula": "Er2Ru2O7", "space_group": "Fd-3m", "property": "a calculation that gave no result", "of": {"calculation": "the electrons' response", "settings": {"functional": "hse06"}}, "method": {"name": "the electrons' response in HSE06, for the crystal as relaxed in r²SCAN", "program": "our DFT code"}, "notes": ["The remaining notes are on the crystal's structure and ground state.", "Er is calculated as trivalent, with its 4f electrons held in the core, so their moment and levels are left out. Its PAW file is pslibrary's, regenerated with an added f projector that was set by agreement with VASP.", "r²SCAN can choose the wrong magnetic order, or give one to a crystal that really has none."], "caution": "The crystal's structure or ground state is in some doubt; see the notes after the results.", "structure": {"origin_choice": 2, "cell": {"a": 10.08}, "sites": [["Er", "16c", 0, 0, 0], ["Ru", "16d", 0.5, 0.5, 0.5], ["O", "8a", 0.125, 0.125, 0.125], ["O", "48f", 0.4118, 0.125, 0.125]], "relaxed_in": "r²SCAN", "starting_structure": "a measured one from the Crystallography Open Database"}, "ground_state": {"method": "r²SCAN", "program": "our DFT code", "energy_above_hull_meV_per_atom": 0, "magnetic_order_without_4f_moments": "antiferromagnetic", "kind_of_order_is_decided_in_this_method": false}, "notes_on_the_results": {"notes": ["It was stopped before it finished.", "The remaining notes are on the crystal's structure and ground state.", "The magnetic order is undecided, since the states that were compared may fill their orbitals differently.", "In its magnetic order, a distortion shifts atoms by up to 0.02 Å, which is averaged out in the structure that is given.", "Without a U, the gap in r²SCAN of a compound with moments on an open d shell can be several times too narrow.", "The ground state leaves out spin–orbit coupling, which is strong on Ru, and can change or remove the moments, and with them the order and any gap."]}, "run_times": {"this_calculation": ["Our DFT code, HSE06 single point (44 atoms, 3×3×3 k-mesh, spin-polarised): 16 min on 16 vCPUs (AMD EPYC).", "Our DFT code, HSE06 DFPT permittivity and Born charges with their ground state, unfinished (44 atoms, 3×3×3 k-mesh, spin-polarised): 10 h on 32 vCPUs (AMD EPYC).", "Together these used 324 vCPU-hours."]}}